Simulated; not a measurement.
{"formula": "Cs2SnBr6", "space_group": "Fm-3m", "property": "lattice thermal conductivity", "of": {"temperature_K": 300}, "method": {"name": "the phonons' Boltzmann equation with three-phonon, four-phonon and isotope scattering, and wave-like tunnelling between branches, on forces from r²SCAN+rVV10", "program": "The DFT code, phono3py 4.13 and FourPhonon 1.3, with our own scripts for the force constants", "known_error": "In our test of r²SCAN near 300 K on 7 crystals with such strongly damped phonons, it was typically a factor of 1.4 from the measured value, and mostly too low."}, "notes": ["The crystal is taken as perfectly ordered, and any mixing of its elements on one kind of site, as in a solid solution, would usually lower the conductivity, and greatly if their masses differ widely.", "The conductivity is a mean over directions, for the perfect lattice as it is at 0 K, whether or not that survives to this temperature.", "The force constants were fitted to the forces in 56 randomly displaced supercells, with Born charges found by perturbation theory with r²SCAN.", "The strongest bonds set the cubic forces' share, which says little of a loosely held atom.", "The carriers' medians are weighted by the heat that each mode carries, and that of the free path needn't be the product of the other two. These medians follow whichever modes still carry the heat, so more scattering can raise them.", "Branches are counted from the lowest at each wavevector.", "The phonons' mesh has 1,331 wavevectors, and a listed mode's share of the heat is that of all its equivalent wavevectors together. The modes nearest Γ also stand for the longer waves that the mesh misses, so their shares, and those of the lowest frequencies, depend on the mesh. The four-phonon rates are sampled at random, so the lifetime and share of a mode that is scattered mostly that way can be far off.", "Tunnelling between branches is in the conductivity, and is left out of the shares of the heat and of the medians.", "Wavevectors q are in the reciprocal axes of the conventional cell.", "The values leave out spin–orbit coupling.", "The remaining notes are on the crystal's structure and ground state.", "The gap of a halide in r²SCAN+rVV10 is typically 25 to 35% too narrow, by our tests."], "caution": "Some of these results are doubtful; see the notes after them.", "structure": {"cell": {"a": 10.778}, "sites": [["Cs", "8c", 0.25, 0.25, 0.25], ["Sn", "4a", 0, 0, 0], ["Br", "24e", 0.2434, 0, 0]], "relaxed_in": "r²SCAN+rVV10", "starting_structure": "a calculated one from the Materials Project"}, "values": {"conductivity_W_per_m_K": 0.5, "isotopically_pure_conductivity_W_per_m_K": 0.5, "conductivity_in_100_nm_grains_W_per_m_K": 0.44, "frequency_below_which_heat_is_carried_in_100_nm_grains_cm-1": {"50%": 28, "90%": 104}, "percent_of_heat_by_the_lowest_three_branches_in_100_nm_grains": 76, "lattice_thermal_diffusivity_mm2_per_s": 0.43, "isochoric_heat_capacity_MJ_per_m3_K": 1.16, "heat_carriers": {"median_free_path_nm": 8.2, "median_speed_km_per_s": 1.3, "median_lifetime_ps": 6.1, "percent_of_heat_capacity_that_carries_half_the_heat": 1.8}, "frequency_below_which_heat_is_carried_cm-1": {"50%": 27, "90%": 61}, "percent_of_heat_by_frequency_cm-1": {"0 to 20": 32, "20 to 40": 48, "40 to 60": 10, "60 to 80": 1, "80 to 100": 0, "100 to 120": 1, "120 to 140": 0, "140 to 160": 3, "over 160": 4}, "percent_of_heat_by_branch": {"1": 25, "2": 26, "3": 29, "4": 3, "5": 2, "6": 2, "7 to 27": 13}, "modes_that_carry_the_most_heat": [{"branch": 3, "at": "q = (1/11, 1/11, 1/11)", "equivalent_wavevectors": 8, "frequency_cm-1": 12, "speed_km_per_s": 2.5, "lifetime_ps": 24, "percent_of_heat": 5.3}, {"branch": 3, "at": "q = (2/11, 0, 0)", "equivalent_wavevectors": 6, "frequency_cm-1": 13, "speed_km_per_s": 2.2, "lifetime_ps": 32, "percent_of_heat": 3.8}, {"branch": 3, "at": "q = (3/11, 1/11, 1/11)", "equivalent_wavevectors": 24, "frequency_cm-1": 22, "speed_km_per_s": 2.3, "lifetime_ps": 8.5, "percent_of_heat": 3.2}, {"branch": 3, "at": "q = (3/11, 3/11, 1/11)", "equivalent_wavevectors": 24, "frequency_cm-1": 29, "speed_km_per_s": 2.1, "lifetime_ps": 7.7, "percent_of_heat": 2.3}, {"branch": 2, "at": "q = (1/11, 1/11, 1/11)", "equivalent_wavevectors": 8, "frequency_cm-1": 6, "speed_km_per_s": 1.2, "lifetime_ps": 41, "percent_of_heat": 2.2}, {"branch": 1, "at": "q = (1/11, 1/11, 1/11)", "equivalent_wavevectors": 8, "frequency_cm-1": 6, "speed_km_per_s": 1.2, "lifetime_ps": 41, "percent_of_heat": 2.2}, {"branch": 3, "at": "q = (4/11, 2/11, 0)", "equivalent_wavevectors": 24, "frequency_cm-1": 29, "speed_km_per_s": 2.0, "lifetime_ps": 7.8, "percent_of_heat": 2.1}, {"branch": 1, "at": "q = (3/11, 1/11, 1/11)", "equivalent_wavevectors": 24, "frequency_cm-1": 12, "speed_km_per_s": 1.4, "lifetime_ps": 14, "percent_of_heat": 2.1}], "heat_capacity_weighted_anharmonic_linewidth_percent_of_frequency": 5.6, "cubic_forces_at_classical_thermal_displacements_percent_of_harmonic": 24, "four_phonon_percent_of_heat_carrying_phonons_scattering": 19, "tunnelling_percent_of_conductivity": 16}, "ground_state": {"method": "r²SCAN+rVV10", "program": "dft", "energy_above_hull_meV_per_atom": 0, "magnetic_order": "none"}, "notes_on_the_results": {"notes": ["The conductivity would be 25% higher without four-phonon scattering, and 1% lower in the relaxation-time approximation.", "Our own correction for the longest sound waves, which phono3py's mesh samples poorly, gives 7% of the conductivity.", "The grains' walls are taken to scatter every phonon. The conductivity in grains includes 0.08 W/(m K) of tunnelling, which was calculated again with the walls' scattering added to the modes' widths.", "Tunnelling isn't calculated again for the mean values without four-phonon scattering and with one isotope of each element, but is held at 0.08 W/(m K).", "By the fitted force constants, the lowest optical mode at Γ is 39 cm⁻¹, with 100% of its kinetic energy on Br; and the lowest mode of the waves that double the cell, at L, is 25 cm⁻¹, moving the atoms mostly across the wavevector, with 57% of its kinetic energy on Br, 26% on Cs and 17% on Sn. Under 40 cm⁻¹ the fit can be off by tens of cm⁻¹, and can hide a weak instability. A mode can be low because its atoms are heavy, so these shares needn't show which atom is held most loosely.", "At 300 K its phonons are strongly damped. Heat then also shifts their frequencies, which is left out, and can change the value by a third or more.", "A separate calculation of its harmonic spectrum, by frozen waves, found no imaginary mode at its own wavevectors."]}, "run_times": {"this_property": ["Drawing of randomly displaced supercells: 1 s on 4 vCPUs (AMD EPYC).", "r²SCAN+rVV10 single point, 60 runs: from 7 s (27 atoms, 9 k-points) to 18 s (45 atoms, 9 k-points) on 16 vCPUs (AMD EPYC), summing to 11 min.", "r²SCAN DFPT permittivity and Born charges with their ground state (9 atoms, 4×4×4 k-mesh, further k-points of its own for the field's response): 35 s on 4 vCPUs (AMD EPYC).", "phono3py and FourPhonon, phonon Boltzmann transport with three-phonon scattering and randomly sampled four-phonon processes, after a fit of force constants to given forces (9 atoms, 1,331 three-phonon q-points): 58 s on 16 vCPUs (Intel Xeon).", "Together these used 3.1 vCPU-hours."]}}